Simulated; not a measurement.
{"defect": "a vacancy of O", "place": "2.0 Å into the amorphous HfO₂ from interface 1, the upper (110) face of GaAs under HfO₂", "stack": "HfO₂ on GaAs(110)", "series": ["the O vacancy in a stack of HfO₂ on GaAs(110), by its depth at interface 1, the upper (110) face of GaAs under HfO₂"], "model": "The clean cell has 217 atoms and is 11.3 × 12.0 Å in the plane. It repeats 16 Å of GaAs and 11 Å of amorphous HfO₂, with no vacuum. The cell is a periodic stack of 16 Å of GaAs(110), at its own r²SCAN lattice in the plane, and 11 Å of amorphous HfO₂, of about 9.7 g/cm³. The channel's two faces have 10 As–Hf, 10 Ga–O, 2 Ga–H and 2 As–H bonds. The film has just enough oxygen to close every shell. The learned potentials NEP89 and PET-MAD melted the film and cooled it over about 160 ps, with restraints that kept the faces' chosen bonds, the layers and a small dipole, and kept it from crystallising. It was chosen from several such quenches for a clean gap and a weak field in the channel, in r²SCAN. r²SCAN made and undid 12 defects in it, to let it settle, and relaxed its atoms and its period. A real interface has many local structures, and this is only one model. Its faces' As was allowed to bond to the film's metal but not to O, which sets a large dipole. One As atom there is threefold. In HSE06 the film's bands, and probably its defects' levels with them, lie 1.1 eV lower against the channel than on a cation-terminated (001) face, and the barrier for electrons is 1.0 eV in place of 2.1.", "method": "Plane-wave PAW DFT in our DFT code, with waves that fade out about a cutoff of 510 eV and end at 561, the one k-point (¼, ¼, ¼) and 0.01 eV of Gaussian smearing. The meta-GGA r²SCAN and the screened hybrid HSE06 each relaxed all the atoms, at a fixed lattice. The learned potential PET-MAD, which knows no charge, relaxed 34 starts near this site and proposed 2 forms. Rough neutral single points, and then the relaxed states' orbitals, suggested which charges could be stable with the Fermi level between about -1.6 and 2.1 eV on HSE06's scale below. No charge past ±4 was tried, nor past ±2 in a cell that differs from the clean one only by an O atom or an added H. r²SCAN relaxed the likeliest forms, and some that were built by rule, with the charge +2, +1, 0, −1 or −2. In each charge that it held, it also relaxed any new form among the lowest two that another learned potential found from those forms and 32 or more distortions. That search had two rounds, whose starts and forms are counted together, repeats included. The second had more and other distortions, and handed up to twice as many forms to r²SCAN. HSE06 relaxed the lowest of them and further starts, with the charge +2, +1, 0, −1 or −2. Each charge's lowest state was then solved again, in every functional, with a free spin and a search for lower electronic states. A charge counts only if it stays at the defect. Its periodic images are removed by this study's own solution of Komsa and Pasquarello's model, with a Gaussian charge and a fitted dipole between layers of calculated permittivity, lined up at the far atoms. As a check, HSE06 relaxed each state again in a cell of twice the area, without that search. A layer's band edges are calculated apart, in the same functional on a k-mesh, and lined up by the potential at its inner atoms. They are the bulk material's, and lack a thin layer's confinement, though a monolayer's are those of the lone sheet. A crystal's have r²SCAN's shift from spin–orbit coupling, which nothing else has, and a glass's lie in the tails of its bands. No energy has vibrations or temperature.", "known_errors": "Against 10 measured levels of dangling bonds at Si and SiC under SiO₂, HSE06 was 0.58 eV off on average (28% of the gap). That failed our check, as it did no better between like cases than predicting no change. On Si its +1/0 levels were on average 0.31 eV too low (28%), and its 0/−1 levels 0.13 eV too high (12%). On SiC those of a C adatom over a second-layer C, which may not be the measured centre, were 2.01 eV too high (62%). Against 46 measured levels of main-group defects in bulk crystals, placed in the middle of such stacks' channels, HSE06 gave a value for 43, and was 0.13 eV off on average (7% of the gap). That missed our marks, but beat predicting no change between like cases. Against 24 measured levels of transition metals placed likewise, HSE06 was 0.18 eV off on average (13% of the gap). That passed our check. Against 9 measured levels in insulators, which are less surely assigned, HSE06 gave a value for 7, and was 0.54 eV off on average (8% of the insulator's calculated gap), mostly too low. That missed our marks, but beat predicting no change between like cases. Against 36 measured valence offsets at insulators, HSE06 was 0.73 eV off on average (36% of their size), mostly too low. That missed our marks, but beat predicting no change between like cases. HSE06's isotropic hyperfine couplings were a median of 22% from 9 measured ones. That missed our marks, but beat predicting no change between like cases. This stack's HSE06 barrier for holes from GaAs into amorphous HfO₂, as a mean over its interfaces, is 0.92 eV (38%) over the median of 3 laboratories' measurements, which span 0.8 eV. This stack's HSE06 barrier for electrons from the valence edge of GaAs into amorphous HfO₂, as a mean over its interfaces, is 1.04 eV (32%) under one laboratory's measurement. A 4×4 k-mesh moved r²SCAN's formation energies of seven defects by up to 0.03 eV (about 1%) in a stack on Si that is 12 Å wide, and a Si vacancy's by 0.18 eV (about 5%) in one of 11 Å. The search for forms had one round unless the method says two, and it can miss a lower one, above all in a glass. After one round, a harder search put some charge over 0.1 eV lower in r²SCAN in 18 of 70 random defects, by 0.55 eV on average (19% of those formation energies) and up to 1.3. After two, a third round did so in 8 of 50 others, by 0.47 eV on average (23% of those formation energies) and up to 1.0. A state with fewer than two unpaired electrons had our DFT code's light search for lower electronic states, and its standard one lowered none of 180 such states. In 139 defects, VASP's r²SCAN levels on the same structures differed by 0.02 eV on average (0.8% of the first layer's HSE06 gap).", "notes": ["No vacancy was annealed. An ionic glass can close up around an ionised one, so charge +2 may reach lower forms, which would raise its levels. In two bulk cells of amorphous IGZO, anneals gained 0.5 to 0.9 eV, though much of that may have been the glass's own ageing.", "The defect may have further levels in its own layer's wider gap, since a charge whose orbital lies in the bands of GaAs can't be kept on it here.", "A level within about 1 eV of an edge of amorphous HfO₂ may be that of a carrier which the glass traps by itself, beside the defect.", "At a level outside the gap of GaAs, one of the two charges would in time give its carrier to those bands. It stays at the defect here, since this thin cell's gap is wider or its own atoms hold it."], "conventions": "Edges, levels and orbitals count from each functional's own valence edge of GaAs, where that layer comes nearest to the defect. A formation energy has the Fermi level there, and exchanges atoms with O₂ molecules. Atoms keep their numbers in the clean stack. The near atoms' places count from the defect's centre, with z across the layers. Each is at its periodic image nearest that, so a bond may cross the cell's edge. An IAO charge is an atom's charge in our DFT code's intrinsic atomic orbitals. A distortion includes any shift of whole layers against each other, which so small a cell can exaggerate.", "the_site_in_the_clean_stack_in_HSE06": {"atoms": [{"atom": "O175", "bonds_angstrom": ["Hf 2.010", "Hf 2.048", "Hf 2.136"], "bond_angles_degrees": [110.3, 110.7, 136.1], "iao_charge": -0.73}], "distances_between_its_neighbours_angstrom": [3.4, 3.44, 3.76]}, "band_edges_eV": {"HSE06": {"GaAs": {"valence": 0.0, "conduction": 1.25}, "amorphous HfO₂": {"valence": -3.46, "conduction": 2.09}}, "HISS": {"GaAs": {"valence": 0.0, "conduction": 1.62}, "amorphous HfO₂": {"valence": -3.92, "conduction": 2.44}}, "TASK": {"GaAs": {"valence": 0.0, "conduction": 1.56}, "amorphous HfO₂": {"valence": -3.11, "conduction": 2.2}}, "r²SCAN": {"GaAs": {"valence": 0.0, "conduction": 0.85}, "amorphous HfO₂": {"valence": -2.92, "conduction": 1.53}}, "G₀W₀ from HSE06, in the bulk crystal, on HSE06's scale, with no like correction to the defect's levels": {"known_error": "G₀W₀'s edges aren't shown to be better than the hybrids'. It has no vertex terms or vibrations, its gap of Si is 1.41 eV, or 26% over the 1.12 measured at room temperature, and a start from r²SCAN made seven crystals' gaps 6 to 15% narrower.", "GaAs": {"valence": -0.58, "conduction": 0.91}}}, "lowest held charges as the Fermi level rises through the gap of GaAs": {"HSE06": ["+2", "+1", "0", "−2"], "HISS": ["+2", "+1", "0", "−2"], "TASK": ["+2", "+1", "0", "−2"], "r²SCAN": ["+2", "+1", "0"]}, "charge_transition_levels": [{"charges": "+2/+1", "eV": {"HSE06": 0.26, "HISS": 0.37, "TASK": 0.24, "r²SCAN": 0.04}, "against GaAs": {"in the gap": ["HSE06", "HISS", "TASK", "r²SCAN"]}, "in_HSE06": {"both_charges_can_be_the_lowest": true, "mass_weighted_distortion_angstrom_root_u": 5.7, "from the edges of GaAs, eV": {"over_valence": 0.26, "under_conduction": 0.99}, "from the edges of amorphous HfO₂, eV": {"over_valence": 3.73, "under_conduction": 1.83}, "at the fixed atoms of charge +2": {"vertical_level_eV": 1.22, "relaxation_energy_eV": 0.96}, "at the fixed atoms of charge +1": {"vertical_level_eV": -0.42}, "eV in a cell of twice the area": 0.28}}, {"charges": "+1/0", "eV": {"HSE06": 0.51, "HISS": 0.68, "TASK": 0.47, "r²SCAN": 0.33}, "against GaAs": {"in the gap": ["HSE06", "HISS", "TASK", "r²SCAN"]}, "in_HSE06": {"both_charges_can_be_the_lowest": true, "mass_weighted_distortion_angstrom_root_u": 5.9, "note": "The two charges differ in their bonds, so the distortion and any relaxation energy include that rebonding, which may have a barrier.", "from the edges of GaAs, eV": {"over_valence": 0.51, "under_conduction": 0.74}, "from the edges of amorphous HfO₂, eV": {"over_valence": 3.97, "under_conduction": 1.58}, "at the fixed atoms of charge +1": {"vertical_level_eV": 1.26, "relaxation_energy_eV": 0.76}, "at the fixed atoms of charge 0": {"vertical_level_eV": -0.32, "relaxation_energy_eV": 0.83}, "eV in a cell of twice the area": 0.51}}, {"charges": "0/−1", "eV": {"HSE06": 1.51, "HISS": 1.73, "TASK": 1.48, "r²SCAN": 1.21}, "against GaAs": {"over the conduction edge": ["HSE06", "HISS", "r²SCAN"], "in the gap": ["TASK"]}, "in_HSE06": {"both_charges_can_be_the_lowest": false, "mass_weighted_distortion_angstrom_root_u": 3.1, "from the edges of GaAs, eV": {"over_valence": 1.51, "under_conduction": -0.26}, "from the edges of amorphous HfO₂, eV": {"over_valence": 4.97, "under_conduction": 0.59}, "at the fixed atoms of charge −1": {"vertical_level_eV": 1.01, "relaxation_energy_eV": 0.5}, "eV in a cell of twice the area": 1.5}}, {"charges": "0/−2", "eV": {"HSE06": 1.17, "HISS": 1.41, "TASK": 1.19, "r²SCAN": 0.91}, "against GaAs": {"in the gap": ["HSE06", "HISS", "TASK"], "over the conduction edge": ["r²SCAN"]}, "in_HSE06": {"both_charges_can_be_the_lowest": true, "mass_weighted_distortion_angstrom_root_u": 14.9, "that without the shift of the whole GaAs against the rest": 11.7, "note": "The two charges differ in their bonds, so the distortion and any relaxation energy include that rebonding, which may have a barrier.", "from the edges of GaAs, eV": {"over_valence": 1.17, "under_conduction": 0.08}, "from the edges of amorphous HfO₂, eV": {"over_valence": 4.63, "under_conduction": 0.93}, "eV in a cell of twice the area": 1.18}}, {"charges": "−1/−2", "eV": {"HSE06": 0.82, "HISS": 1.09, "TASK": 0.89, "r²SCAN": 0.62}, "against GaAs": {"in the gap": ["HSE06", "HISS", "TASK", "r²SCAN"]}, "in_HSE06": {"both_charges_can_be_the_lowest": false, "mass_weighted_distortion_angstrom_root_u": 14.9, "that without the shift of the whole GaAs against the rest": 11.2, "note": "The two charges differ in their bonds, so the distortion and any relaxation energy include that rebonding, which may have a barrier.", "from the edges of GaAs, eV": {"over_valence": 0.82, "under_conduction": 0.42}, "from the edges of amorphous HfO₂, eV": {"over_valence": 4.29, "under_conduction": 1.27}, "at the fixed atoms of charge −2": {"vertical_level_eV": 0.19, "relaxation_energy_eV": 0.64}, "eV in a cell of twice the area": 0.87}}], "U = E(q+1) + E(q−1) − 2E(q), in eV, by q": {"+1": {"HSE06": 0.25, "HISS": 0.31, "TASK": 0.23, "r²SCAN": 0.29}, "0": {"HSE06": 1.0, "HISS": 1.05, "TASK": 1.01, "r²SCAN": 0.88}, "−1": {"HSE06": -0.68, "HISS": -0.64, "TASK": -0.59, "r²SCAN": -0.59}}, "charge_states": [{"charge": "+2", "formation_energy_eV": {"HSE06": 5.51, "HISS": 5.66, "r²SCAN": 6.15}, "in_HSE06": {"net_spin_moment_mu_B": 0, "atoms": [{"atom": "Hf154", "bonds_angstrom": {"O137": 2.085, "O139": 2.088, "O135": 2.098, "O102": 2.172, "As89": 2.697, "As87": 2.828}, "iao_charge": 1.31, "iao_charge_in_the_clean_stack": 1.41}, {"atom": "Hf160", "bonds_angstrom": {"O183": 1.974, "O185": 1.981, "O119": 2.051, "O145": 2.092, "O133": 2.163}, "iao_charge": 1.57, "iao_charge_in_the_clean_stack": 1.61}, {"atom": "Hf169", "bonds_angstrom": {"O156": 2.037, "O98": 2.038, "O139": 2.062, "O188": 2.094, "O134": 2.159, "O119": 2.218}, "iao_charge": 1.56, "iao_charge_in_the_clean_stack": 1.58}], "distances_across_the_defect_angstrom": {"Hf154–Hf169": 3.79, "Hf160–Hf169": 3.79, "Hf154–Hf160": 4.15}, "largest_move_of_a_host_atom_angstrom": {"within 5 Å": 0.43, "beyond": 0.13}, "localised_orbitals": [{"eV": 1.18, "spin": "both", "filling": 0.0, "share_on_the_near_atoms": 0.72, "largest_shares": {"Hf154": 0.25, "Hf160": 0.13, "O139": 0.07, "O135": 0.06}}, {"eV": 1.57, "spin": "both", "filling": 0.0, "share_on_the_near_atoms": 0.45, "largest_shares": {"Hf154": 0.22, "O139": 0.06, "As87": 0.05, "Hf191": 0.04}}], "included_correction_for_periodic_images_eV": 0.18, "near_atoms_angstrom": {"O119": [-1.67, 1.03, 0.62], "O139": [-0.18, -2.07, 0.07], "Hf160": [0.09, 2.02, 0.95], "Hf154": [1.45, -1.37, -1.03], "Hf169": [-1.94, -1.17, 0.66], "O135": [2.72, -0.02, -0.04], "O188": [-1.16, -0.6, 2.52], "O133": [1.21, 1.0, 2.5], "As87": [1.17, 0.84, -2.77], "O98": [-3.04, -0.53, -0.92], "O145": [1.99, 2.63, 0.32], "O137": [2.36, -2.76, 0.23], "O185": [-0.9, 2.63, 2.55], "Hf130": [0.43, -0.6, 3.75], "O183": [-0.2, 3.87, 0.33], "Hf190": [-2.32, 1.17, 3.0], "O134": [-3.63, -0.27, 1.66], "O102": [3.43, -1.59, -1.88], "O156": [-2.97, -2.85, 1.16], "As89": [1.09, -3.08, -3.08]}}, "change of HSE06's formation energy in a cell of twice the area, eV": -0.02}, {"charge": "+1", "formation_energy_eV": {"HSE06": 5.77, "HISS": 6.03, "r²SCAN": 6.18}, "in_HSE06": {"net_spin_moment_mu_B": 1, "atoms": [{"atom": "Hf154", "bonds_angstrom": {"O137": 2.089, "O139": 2.102, "O135": 2.104, "O102": 2.276, "As89": 2.778, "As87": 2.895}, "iao_charge": 1.2, "iao_charge_in_the_clean_stack": 1.41}, {"atom": "Hf160", "bonds_angstrom": {"O183": 2.01, "O185": 2.026, "O145": 2.097, "O119": 2.137, "O133": 2.179}, "iao_charge": 1.47, "iao_charge_in_the_clean_stack": 1.61}, {"atom": "Hf169", "bonds_angstrom": {"O98": 2.033, "O139": 2.075, "O188": 2.085, "O156": 2.1, "O134": 2.185, "O119": 2.257}, "iao_charge": 1.48, "iao_charge_in_the_clean_stack": 1.58}], "distances_across_the_defect_angstrom": {"Hf154–Hf169": 3.55, "Hf160–Hf169": 3.6, "Hf154–Hf160": 3.8}, "largest_move_of_a_host_atom_angstrom": {"within 5 Å": 0.2, "beyond": 0.08}, "hirshfeld_spins": {"Hf154": 0.29, "Hf160": 0.25, "Hf169": 0.15, "As87": 0.05}, "hyperfine_couplings_MHz": [{"atom": "Hf160", "isotope": "Hf-177", "isotropic": 147.5, "principal_values": [135.7, 136.5, 170.2]}, {"atom": "As87", "isotope": "As-75", "isotropic": 114.0, "principal_values": [101.5, 102.0, 138.5]}, {"atom": "Hf154", "isotope": "Hf-177", "isotropic": 86.3, "principal_values": [74.2, 78.2, 106.6]}, {"atom": "Hf169", "isotope": "Hf-177", "isotropic": 15.5, "principal_values": [9.4, 13.1, 23.9]}], "localised_orbitals": [{"eV": -0.4, "spin": "up", "filling": 1.0, "share_on_the_near_atoms": 0.52, "largest_shares": {"Hf154": 0.12, "Hf160": 0.11, "As87": 0.1, "Hf169": 0.06}}, {"eV": 1.21, "spin": "down", "filling": 0.0, "share_on_the_near_atoms": 0.81, "largest_shares": {"Hf154": 0.22, "Hf160": 0.18, "Hf169": 0.12, "O139": 0.06}}, {"eV": 1.65, "spin": "up", "filling": 0.0, "share_on_the_near_atoms": 0.51, "largest_shares": {"Hf154": 0.26, "O139": 0.05, "Hf169": 0.04}}, {"eV": 1.73, "spin": "down", "filling": 0.0, "share_on_the_near_atoms": 0.37, "largest_shares": {"Hf154": 0.19, "O139": 0.04, "As87": 0.03, "As89": 0.03}}], "included_correction_for_periodic_images_eV": 0.05, "near_atoms_angstrom": {"Hf154": [1.34, -1.27, -0.87], "Hf160": [0.13, 1.87, 0.9], "Hf169": [-1.88, -1.1, 0.62], "O119": [-1.87, 1.15, 0.65], "O139": [-0.26, -2.27, 0.05], "O135": [2.75, 0.0, 0.02], "O188": [-1.11, -0.53, 2.47], "O133": [1.26, 0.97, 2.53], "As87": [1.16, 0.89, -2.79], "O98": [-3.01, -0.5, -0.96], "O145": [2.02, 2.6, 0.37], "O137": [2.32, -2.71, 0.28], "O185": [-0.83, 2.57, 2.54], "O183": [-0.17, 3.74, 0.24], "Hf130": [0.44, -0.61, 3.75], "Hf190": [-2.32, 1.2, 2.96], "O134": [-3.61, -0.26, 1.66], "O102": [3.38, -1.51, -1.86], "O156": [-2.97, -2.81, 1.17], "As89": [1.05, -3.0, -3.03]}}, "change of HSE06's formation energy in a cell of twice the area, eV": -0.01}, {"charge": "0", "formation_energy_eV": {"HSE06": 6.28, "HISS": 6.7, "r²SCAN": 6.51}, "in_HSE06": {"net_spin_moment_mu_B": 0, "atoms": [{"atom": "Hf154", "bonds_angstrom": {"O135": 2.083, "O139": 2.1, "O137": 2.114, "As89": 2.828, "As87": 2.866, "Ga94": 3.068}, "iao_charge": 1.05, "iao_charge_in_the_clean_stack": 1.41}, {"atom": "Hf160", "bonds_angstrom": {"O183": 2.05, "O185": 2.064, "O145": 2.106, "O119": 2.152, "O133": 2.178}, "iao_charge": 1.4, "iao_charge_in_the_clean_stack": 1.61}, {"atom": "Hf169", "bonds_angstrom": {"O98": 2.052, "O139": 2.072, "O188": 2.084, "O134": 2.218, "O119": 2.23, "O156": 2.247}, "iao_charge": 1.34, "iao_charge_in_the_clean_stack": 1.58}, {"atom": "O102", "bonds_angstrom": {"Ga94": 1.86, "Hf172": 1.893}, "bond_angles_degrees": [150.2], "iao_charge": -0.73, "iao_charge_in_the_clean_stack": -0.74}], "distances_across_the_defect_angstrom": {"Hf154–Hf169": 3.26, "Hf160–Hf169": 3.41, "Hf154–Hf160": 3.53}, "broken_bonds_angstrom": {"O102–Hf154": 2.96}, "largest_move_of_a_host_atom_angstrom": {"within 5 Å": 0.44, "beyond": 0.08}, "localised_orbitals": [{"eV": -0.2, "spin": "both", "filling": 1.0, "share_on_the_near_atoms": 0.74, "largest_shares": {"Hf154": 0.22, "Hf160": 0.15, "Hf169": 0.14, "As87": 0.07}}], "included_correction_for_periodic_images_eV": 0.0, "near_atoms_angstrom": {"Hf154": [1.14, -1.15, -0.78], "Hf160": [0.13, 1.79, 0.89], "Hf169": [-1.82, -1.0, 0.6], "O139": [-0.36, -2.37, 0.05], "O119": [-1.94, 1.23, 0.69], "O135": [2.73, -0.01, -0.07], "O188": [-1.14, -0.51, 2.51], "O133": [1.27, 0.94, 2.55], "As87": [1.23, 0.87, -2.81], "O98": [-3.03, -0.45, -0.97], "O145": [2.02, 2.57, 0.39], "O137": [2.25, -2.66, 0.19], "O185": [-0.82, 2.55, 2.56], "O183": [-0.18, 3.7, 0.22], "Hf130": [0.42, -0.6, 3.76], "Hf190": [-2.35, 1.22, 2.95], "O134": [-3.6, -0.23, 1.66], "O156": [-3.04, -2.79, 1.17], "As89": [1.11, -2.93, -2.98], "Hf172": [4.11, -1.65, -0.13], "Ga94": [2.69, -1.1, -3.43], "O102": [3.82, -1.47, -2.0]}}, "change of HSE06's formation energy in a cell of twice the area, eV": -0.01}, {"charge": "−1", "formation_energy_eV": {"HSE06": 7.78, "HISS": 8.43, "r²SCAN": 7.73}, "in_HSE06": {"net_spin_moment_mu_B": 1, "atoms": [{"atom": "Hf154", "bonds_angstrom": {"O139": 2.132, "O135": 2.148, "O137": 2.233, "As87": 2.829, "As89": 2.846, "Ga94": 3.071, "Hf160": 3.426}, "iao_charge": 0.84, "iao_charge_in_the_clean_stack": 1.41}, {"atom": "Hf160", "bonds_angstrom": {"O183": 2.063, "O185": 2.082, "O145": 2.106, "O119": 2.15, "O133": 2.191, "Hf154": 3.426}, "iao_charge": 1.38, "iao_charge_in_the_clean_stack": 1.61}, {"atom": "Hf169", "bonds_angstrom": {"O139": 2.045, "O98": 2.077, "O188": 2.116, "O119": 2.212, "O134": 2.253, "O156": 2.348}, "iao_charge": 1.27, "iao_charge_in_the_clean_stack": 1.58}, {"atom": "O102", "bonds_angstrom": {"Ga94": 1.855, "Hf172": 1.897}, "bond_angles_degrees": [143.9], "iao_charge": -0.74, "iao_charge_in_the_clean_stack": -0.74}], "distances_across_the_defect_angstrom": {"Hf154–Hf169": 3.12, "Hf160–Hf169": 3.36, "Hf154–Hf160": 3.43}, "broken_bonds_angstrom": {"O102–Hf154": 3.1}, "largest_move_of_a_host_atom_angstrom": {"within 5 Å": 0.49, "beyond": 0.11}, "hirshfeld_spins": {"Hf154": 0.44, "Hf169": 0.15}, "hyperfine_couplings_MHz": [{"atom": "Hf169", "isotope": "Hf-177", "isotropic": 47.2, "principal_values": [40.6, 44.3, 56.7]}, {"atom": "Hf160", "isotope": "Hf-177", "isotropic": 43.5, "principal_values": [40.0, 41.9, 48.6]}, {"atom": "As87", "isotope": "As-75", "isotropic": -24.7, "principal_values": [-28.8, -23.7, -21.5]}, {"atom": "Hf154", "isotope": "Hf-177", "isotropic": 0.8, "principal_values": [-17.9, -1.2, 21.5]}], "localised_orbitals": [{"eV": -0.09, "spin": "up", "filling": 1.0, "share_on_the_near_atoms": 0.74, "largest_shares": {"Hf154": 0.22, "Hf169": 0.16, "Hf160": 0.14, "As87": 0.07}}, {"eV": 0.08, "spin": "down", "filling": 1.0, "share_on_the_near_atoms": 0.81, "largest_shares": {"Hf154": 0.24, "Hf160": 0.18, "Hf169": 0.17, "As87": 0.05}}, {"eV": 1.1, "spin": "up", "filling": 1.0, "share_on_the_near_atoms": 0.76, "largest_shares": {"Hf154": 0.37, "Hf169": 0.1, "O139": 0.06, "Hf160": 0.06}}], "included_correction_for_periodic_images_eV": 0.04, "near_atoms_angstrom": {"Hf154": [1.06, -1.1, -0.77], "Hf160": [0.16, 1.77, 0.88], "Hf169": [-1.78, -0.95, 0.52], "O119": [-1.92, 1.26, 0.67], "O139": [-0.37, -2.38, 0.16], "O135": [2.77, 0.0, -0.07], "O188": [-1.12, -0.49, 2.48], "O133": [1.29, 0.94, 2.56], "As87": [1.21, 0.89, -2.78], "O98": [-3.13, -0.41, -0.97], "O145": [2.05, 2.58, 0.41], "O137": [2.26, -2.7, 0.22], "O185": [-0.8, 2.55, 2.55], "O183": [-0.16, 3.69, 0.18], "Hf130": [0.42, -0.61, 3.74], "Hf190": [-2.33, 1.22, 2.93], "O134": [-3.57, -0.2, 1.67], "As89": [1.07, -2.93, -2.94], "O156": [-3.11, -2.77, 1.17], "Hf172": [4.04, -1.66, -0.13], "Ga94": [2.67, -1.11, -3.38], "O102": [3.87, -1.48, -2.02]}}, "change of HSE06's formation energy in a cell of twice the area, eV": -0.02, "higher_forms_without_the_electronic_search": {"HSE06": [{"eV_higher": 0.09, "net_spin_moment_mu_B": 1, "broken_bonds_angstrom": {"Ga88–O98": 2.37, "O102–Hf154": 3.09}}], "r²SCAN": [{"eV_higher": 0.06, "net_spin_moment_mu_B": 1, "broken_bonds_angstrom": {"Ga88–O98": 2.33, "O102–Hf154": 3.1}}]}}, {"charge": "−2", "formation_energy_eV": {"HSE06": 8.61, "HISS": 9.52, "r²SCAN": 8.34}, "in_HSE06": {"net_spin_moment_mu_B": 0, "atoms": [{"atom": "Hf154", "bonds_angstrom": {"O139": 2.096, "O135": 2.134, "O137": 2.207, "As89": 2.834, "As87": 2.848, "Ga94": 3.138, "Hf160": 3.502}, "iao_charge": 0.98, "iao_charge_in_the_clean_stack": 1.41}, {"atom": "Hf160", "bonds_angstrom": {"O183": 2.045, "O185": 2.067, "O145": 2.105, "O119": 2.147, "O133": 2.196, "Hf154": 3.502}, "iao_charge": 1.39, "iao_charge_in_the_clean_stack": 1.61}, {"atom": "Hf169", "bonds_angstrom": {"O98": 2.001, "O139": 2.106, "O188": 2.152, "O119": 2.203, "O156": 2.281, "O134": 2.298}, "iao_charge": 1.28, "iao_charge_in_the_clean_stack": 1.58}, {"atom": "Ga88", "bonds_angstrom": {"As73": 2.573, "As95": 2.655, "As93": 2.774}, "bond_angles_degrees": [84.7, 90.1, 98.5], "iao_charge": -0.1, "iao_charge_in_the_clean_stack": 0.34}, {"atom": "O98", "bonds_angstrom": {"Hf131": 1.959, "Hf169": 2.001}, "bond_angles_degrees": [101.1], "iao_charge": -0.72, "iao_charge_in_the_clean_stack": -0.78}, {"atom": "O102", "bonds_angstrom": {"Ga94": 1.856, "Hf172": 1.887}, "bond_angles_degrees": [139.4], "iao_charge": -0.73, "iao_charge_in_the_clean_stack": -0.74}], "distances_across_the_defect_angstrom": {"Hf154–Hf169": 3.18, "Hf160–Hf169": 3.41, "Hf154–Hf160": 3.5}, "broken_bonds_angstrom": {"Ga88–O98": 2.37, "O102–Hf154": 3.27}, "largest_move_of_a_host_atom_angstrom": {"within 5 Å": 1.08, "beyond": 0.47}, "localised_orbitals": [{"eV": 0.26, "spin": "both", "filling": 1.0, "share_on_the_near_atoms": 0.72, "largest_shares": {"Hf154": 0.2, "Hf160": 0.14, "Ga88": 0.11, "Hf169": 0.09}}], "included_correction_for_periodic_images_eV": 0.15, "near_atoms_angstrom": {"Hf154": [0.91, -1.11, -0.86], "Hf160": [0.06, 1.8, 0.89], "Hf169": [-1.95, -0.93, 0.52], "O139": [-0.45, -2.35, 0.14], "O119": [-2.02, 1.26, 0.72], "O135": [2.6, -0.02, -0.16], "O188": [-1.19, -0.49, 2.48], "O133": [1.21, 0.94, 2.55], "O145": [1.95, 2.58, 0.4], "As87": [1.25, 0.86, -2.89], "O137": [2.14, -2.66, 0.11], "O98": [-3.48, -0.41, -0.66], "Ga88": [-2.29, -1.16, -2.57], "O185": [-0.87, 2.55, 2.57], "O183": [-0.25, 3.72, 0.24], "Hf130": [0.35, -0.6, 3.74], "Hf190": [-2.4, 1.21, 2.97], "O134": [-3.67, -0.16, 1.84], "Hf172": [3.96, -1.64, -0.15], "Hf131": [-4.17, 1.17, 0.28], "O156": [-3.18, -2.74, 1.18], "As89": [1.13, -2.93, -3.03], "Ga94": [2.75, -1.11, -3.4], "O102": [3.95, -1.46, -2.03], "As93": [-4.04, 0.9, -3.22], "As73": [-1.6, -1.02, -5.04], "As95": [-4.26, -2.91, -2.81]}}, "change of HSE06's formation energy in a cell of twice the area, eV": 0.03}], "to_add_to_HSE06's_formation_energies_eV": {"with O from amorphous HfO₂ that is in equilibrium with the element Hf": -5.2}, "agreement_of_the_functionals": {"formation_energies_of_one_sign": "5 of 5"}, "run_times": ["r²SCAN relaxation in our DFT code, 6 runs (216 to 217 atoms): 143 to 1,497 s each on 16 vCPUs (AMD EPYC, Intel Xeon).", "search of the defect's forms with the learned potential PET-MAD, 2 runs (216 atoms): 146 to 274 s each on 16 vCPUs (AMD EPYC, Intel Xeon).", "r²SCAN single point with a search for lower states in our DFT code, 6 runs (216 to 217 atoms): 219 to 1,581 s each on 32 vCPUs (AMD EPYC, Intel Xeon).", "r²SCAN rough single points on the proposed forms in our DFT code, 2 runs (216 atoms): 78 to 102 s each on 16 vCPUs (AMD EPYC, Intel Xeon 6975P-C).", "r²SCAN relaxation in our DFT code, 3 runs (216 atoms): 237 to 333 s each on 32 vCPUs (AMD EPYC).", "relaxations with a learned potential, and not DFT, 10 runs (216 atoms): 5 to 11 s each on one shared H100.", "HSE06 relaxation in our DFT code, 7 runs (216 to 217 atoms): 340 to 1,684 s each on 32 vCPUs (AMD EPYC, AMD EPYC 9755, Intel Xeon).", "HSE06 single point with a search for lower states in our DFT code, 12 runs (216 to 217 atoms): 73 to 162 s each on one H100.", "HISS single point with a search for lower states in our DFT code, 5 runs (216 atoms): 83 to 140 s each on one H100.", "HISS single point with a search for lower states in our DFT code (217 atoms): 97 s on one H200.", "TASK single point with a search for lower states in our DFT code, 5 runs (216 atoms): 301 to 1,062 s each on 32 vCPUs (AMD EPYC, Intel Xeon).", "TASK single point with a search for lower states in our DFT code (217 atoms): 24 s on one H200.", "HSE06 relaxation in our DFT code (434 atoms): 2,775 s on 60 vCPUs (AMD EPYC).", "HSE06 relaxation in our DFT code, 5 runs (433 atoms): 77 to 168 s each on one H100."]}